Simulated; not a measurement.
{"formula": "CdSb", "space_group": "Pbca", "property": "the band gap in the modified Becke–Johnson potential, a semilocal stand-in for a hybrid", "method": {"name": "the mBJ potential, starting from the crystal as relaxed in r²SCAN+rVV10", "program": "VASP 6.6.1", "run_in": "mBJ", "in_general": "Tran and Blaha's potential (2009) is made for gaps. It is self-consistent on the ground state's structure and magnetic order, without spin–orbit coupling. In our tests against measured gaps, it erred by 0.2 eV without bias for 29 common s–p semiconductors, where r²SCAN was 0.55 too low. mBJ averaged 0.7 too low for wide-gap insulators, 0.4 for empty d shells and 1.3 for copper(I). Open d shells can be far off. VASP gives the potential and its levels, and our own scripts find the band edges.", "caveats": ["The authors of mBJ fitted its two parameters to the measured band gaps of 23 solids, and this crystal may have been among them."]}, "structure": {"cell": {"a": 6.495, "b": 8.283, "c": 8.573}, "sites": [["Cd", "8c", 0.0457, 0.1207, 0.1334], ["Sb", "8c", 0.1398, 0.574, 0.8966]], "relaxed_in": "r²SCAN+rVV10", "starting_structure": "a measured one from the Crystallography Open Database"}, "values": {"band_gap_in_mBJ_in_eV": 0.49, "excess_of_the_least_direct_gap_over_the_band_gap_in_mBJ_in_eV": 0.23}, "notes_on_the_results": {"notes": ["Band gap in mBJ, by VASP, on the structure that r²SCAN+rVV10 gave: 0.49 eV, indirect, from a point near k = (0.43, 0, 0) to a point near k = (0.28, 0.22, 0.13). At their nearest, the two edges' k-points lie 0.25 Å⁻¹ apart. The least direct gap is 0.72 eV, at a point near k = (0.48, 0, 0). Here k is in the reciprocal axes of the conventional cell.", "The potential's strength c, which follows from the cell's mean of |∇ρ|/ρ, is 1.20. Becke and Johnson's own potential has c = 1.", "Band gap in r²SCAN+rVV10 itself, by our DFT code in the ground state: 0.33 eV, indirect, from a point near k = (0.43, 0, 0) to a point near k = (0.28, 0.23, 0.13)."]}, "run_times": {"this_calculation": ["VASP, mBJ ground state and band-edge search (16 atoms, 54 k-points): 15 min on 16 vCPUs (AMD EPYC)."]}}